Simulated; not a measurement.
{"formula": "Sb2Te3", "space_group": "R-3m", "property": "relaxed structure and ground state", "method": {"name": "r²SCAN0", "program": "dft", "in_general": "The crystal is relaxed with density functional theory in a plane-wave PAW code, using r²SCAN0, a hybrid of r²SCAN with a quarter of exact exchange, with spin. DFT starts from a learned potential's guess (PET-MAD or PET-OMat) where that lies near the starting structure, and from the starting structure too where the guess goes far. A few collinear magnetic orders are tried wherever a moment survives, and the relaxation keeps the starting symmetry unless such an order lowers it. All this is at 0 K, for perfectly ordered crystals, without zero-point energy, spin–orbit coupling, a Hubbard U or long-range dispersion forces. Here r²SCAN relaxes each crystal first and searches its magnetic orders. r²SCAN0 then relaxes it again on a coarser k-mesh, and its energy is corrected to the usual mesh by the change that r²SCAN shows between the two. In HSE06, where we tested it, that leaves an error of about 2 meV per atom in an insulator, and up to 20 in a metal. Where both functionals give a crystal no moments and a gap of over 0.15 eV, and r²SCAN shows that the coarser mesh displaces its structure, that is corrected in the same way.", "caveats": ["Here k is in the reciprocal axes of the conventional cell. r²SCAN0 is meant for wide gaps. In our tests, those that it put under 5 eV were 0.8 eV too wide on average.", "Spin–orbit coupling, which is left out, may narrow this gap. In our tests on 257 tellurides, pooled over methods from PBE and r²SCAN to hybrids and G₀W₀, it took 0.2 eV off the gap in the median, and up to 0.6."]}, "values": {"volume_Å3_per_atom": 33.91, "density_g_per_cm3": 6.13, "formation_energy_eV_per_atom": -0.109, "band_gap_eV": 1.24, "least_direct_gap_eV": 1.32, "magnetic_order": "none"}, "structure": {"cell": {"a": 4.263, "c": 32.312}, "sites": [["Sb", "6c", 0, 0, 0.3947], ["Te", "3a", 0, 0, 0], ["Te", "6c", 0, 0, 0.2202]], "relaxed_in": "r²SCAN0", "starting_structure": "a measured one from the Crystallography Open Database", "before_relaxation": {"space_group": "R-3m", "cell": {"a": 4.264, "c": 30.458}, "sites": [["Sb", "6c", 0, 0, 0.3988], ["Te", "3a", 0, 0, 0], ["Te", "6c", 0, 0, 0.2128]]}}, "measured": ["Measured at 302 K: a = 4.264 Å and c = 30.458 Å (Anderson and Krause, Acta Crystallographica B, 1974; COD 9007590). The relaxed volume is 6.0% larger. In the measured cell, the relaxed fractional coordinates put every atom within 0.23 Å of its measured place."], "notes_on_the_results": {"notes": ["Relaxed Sb₂Te₃: space group R-3m, 5 atoms in the primitive cell, 33.91 Å³ per atom, 6.13 g/cm³", "Neighbours: Sb has 6 Te (3 at 2.98 and 3 at 3.16 Å) [SbTe₆ octahedron, angles 85 to 92°]. Te1 has 6 Sb at 3.16 Å. Te2 has 3 Sb at 2.98 Å.", "The strongest bonds, judged by their lengths, form layers, and the shortest contact between those is Te–Te at 4.25 Å.", "DFT ends in this structure both from the starting structure and from a learned potential's guess. Those two relaxations were in r²SCAN, from whose result r²SCAN0 went on.", "Formation energy: −0.109 eV per atom, from rhombohedral Sb (space group R-3m) and trigonal Te (space group P3_121).", "Magnetism: no moments.", "r²SCAN had relaxed the crystal to 34.20 Å³ per atom.", "Band gap (r²SCAN0): 1.24 eV, indirect, from Γ to a point near k = (0, 0.08, 1.16). At their nearest, the two edges' k-points lie 0.27 Å⁻¹ apart. The least direct gap is 1.32 eV, at Γ. Spin–orbit coupling, which is left out, may narrow this gap. In our tests on 257 tellurides, pooled over methods from PBE and r²SCAN to hybrids and G₀W₀, it took 0.2 eV off the gap in the median, and up to 0.6. On this structure r²SCAN's gap is 0.60 eV, and its least direct gap is 0.61 eV. Here k is in the reciprocal axes of the conventional cell. r²SCAN0 is meant for wide gaps. In our tests, those that it put under 5 eV were 0.8 eV too wide on average."]}, "run_times": {"this_calculation": ["r²SCAN single point, 4 runs (5 atoms): from 3 s (50 k-points) to 26 s (64 k-points, spin-polarised) on 4 vCPUs (Intel Xeon), summing to 55 s.", "r²SCAN relaxation, 5 runs (5 atoms): from 13 s (64 k-points, 6 steps) to 2.4 min (338 k-points, 8 steps) on 4 vCPUs (Intel Xeon), summing to 6.0 min.", "r²SCAN0 relaxation (5 atoms, 50 k-points, 7 steps): 1.8 min on 16 vCPUs (Intel Xeon).", "r²SCAN single point with band energies, 4 runs (5 atoms, 169 k-points): from 4 s (bands at 11 k-points) to 39 s (bands at 88 k-points) on 4 vCPUs (Intel Xeon), summing to 66 s.", "r²SCAN0 single point (5 atoms, 100 k-points): 20 s on 16 vCPUs (Intel Xeon).", "r²SCAN0 single point with band energies (5 atoms, 100 k-points, bands at 6 k-points): 2.5 min on 16 vCPUs (Intel Xeon).", "Together these used 1.8 vCPU-hours."]}}